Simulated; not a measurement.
{"formula": "Li4OsH6", "space_group": "R-3c", "property": "relaxed structure and formation energy", "method": {"name": "r²SCAN", "program": "dft", "known_error": "On compounds other than oxides and halides in our tests, it missed measured formation enthalpies by 0.06 eV per atom and volumes by 1.6% on average. Its competing phases and elements may have used any of our builds. Put on one zero, their energies agreed within 0.13 meV per atom in nine of ten, but about one magnetic run in fifty ended in another state."}, "notes": ["The values with spin–orbit coupling rest on a further run, with no atom moved. All the others leave it out.", "The hull is built from a list of measured and predicted phases of these elements, in the same method. Most of those were relaxed by a learned potential and then loosely by DFT, which in a few left the potential's cell as it was.", "In our tests the cohesive energies of 22 transition metals missed by 0.4 eV per atom on average, and a compound carries its elements' errors in proportion.", "The formation energy leaves out zero-point energy, which matters with so much hydrogen.", "A label such as Li1 counts that element's sites, in the structure's order.", "The formation energy is relative to bcc Li, hcp Os and H₂ molecules.", "Our list of phases has no other structure of this formula, so none was compared.", "The gap in r²SCAN is typically 20 to 30% too narrow, by our tests.", "With spin–orbit coupling a gap in r²SCAN is usually too narrow, so it needn't be nearer the real one than the gap without."], "values": {"formation_energy_eV_per_atom": -0.474, "energy_above_hull_meV_per_atom": 0, "cohesive_energy_eV_per_atom": 3.06, "band_gap_eV": 3.18, "gap_is_direct": true, "least_direct_gap_eV": 3.18, "density_g_per_cm3": 3.8, "volume_Å3_per_atom": 8.9, "magnetic_order": "none", "formation_energy_with_spin_orbit_eV_per_atom": -0.469, "band_gap_with_spin_orbit_eV": 2.9, "least_direct_gap_with_spin_orbit_eV": 2.9, "dimensions_of_bonding": 3, "is_polar": false, "nearest_neighbours_Å": {"Os–H": 1.72, "Li–H": 2.07}, "neighbours": {"Li1": "6 H at 2.07 Å", "Li2": "8 H at 2.12 to 2.49 Å", "Os": "6 H at 1.72 Å [OsH₆ octahedron]", "H": "1 Os at 1.72 Å and 5 Li at 2.07 to 2.49 Å"}, "shortest_distances_of_other_pairs_Å": {"Li–Os": 2.52, "Li–Li": 3.01}, "lowest_mixture_of_other_formulas": [{"formula": "Li3OsH7", "space_group": "P4_2/mnm", "share_of_atoms": 0.5, "formation_energy_eV_per_atom": -0.4, "structure_is_by_analogy": true}, {"formula": "LiH", "space_group": "Fm-3m", "share_of_atoms": 0.455, "formation_energy_eV_per_atom": -0.468, "structure_is_from": "the Materials Project"}, {"formula": "Os", "share_of_atoms": 0.045}], "energy_above_that_mixture_meV_per_atom": -61}, "structure": {"cell": {"a": 8.201, "c": 10.082}, "sites": [["Li", "6a", 0, 0, 0.25], ["Li", "18e", 0.4022, 0, 0.25], ["Os", "6b", 0, 0, 0], ["H", "36f", 0.0461, 0.1892, 0.4015]], "relaxed_in": "r²SCAN", "before_relaxation": {"source": "a calculated one from the Materials Project", "space_group": "R-3c", "cell": {"a": 8.192, "c": 10.089}, "sites": [["Li", "6a", 0, 0, 0.25], ["Li", "18e", 0.4082, 0, 0.25], ["Os", "6b", 0, 0, 0], ["H", "36f", 0.0489, 0.1904, 0.4015]]}}, "notes_on_the_results": {"notes": ["DFT reaches this structure both by itself and after a learned potential has taken the relaxation's first steps. No distortion of lower symmetry was looked for, except any that an order of spins or orbitals brings, so the crystal may be unstable against one.", "Through its 6 H, Li1 shares faces with 2 Os, edges with 9 Li, and corners with 6 Li (Li–H–Li 168°). Through its 8 H, Li2 shares faces with 4 Li and 2 Os, edges with 7 Li, and corners with 6 Li and 2 Os. Through its 6 H, Os shares faces with 8 Li, and corners with 6 Li.", "No moments survive from a start with parallel spins.", "The band gap is direct, at Γ."]}, "run_times": {"relaxation_and_ground_state": ["r²SCAN single point, 4 runs (22 atoms): from 5 s (32 k-points) to 8 s (256 k-points) on 4 vCPUs (AMD EPYC), summing to 28 s.", "r²SCAN relaxation, 2 runs (22 atoms): 8 s (32 k-points, 4 steps) and 13 s (54 k-points, 10 steps) on 4 vCPUs (AMD EPYC).", "r²SCAN single point with band energies, 2 runs (22 atoms, 54 k-points): 5 s (bands at 3 k-points) and 8 s (bands at 35 k-points) on 4 vCPUs (AMD EPYC).", "r²SCAN+SOC single point with band energies, 2 runs (22 atoms, 32 k-points): 5 s (bands at 7 k-points) and 7 s (with a search for the band edges over many further k-points) on 16 vCPUs.", "Together these used 7.3 vCPU-minutes."]}}